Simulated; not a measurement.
{"step": "SiHF* → SiF* + H*", "face": "HfSi(210)", "about": "Part of a network of reactions for the thermal atomic layer deposition of HfSi on itself. The slab was cut from the crystal at rev-vdW-DF2's lattice (a = 6.878, b = 3.778, c = 5.234 Å), and is 6.0 Å thick, with its lowest 42% of atoms held and Si outermost. In rev-vdW-DF2 it had the lowest surface energy of 39 endings of 9 low-index faces that aren't polar, each in its smallest cell, at chemical potentials midway between those of the film's equilibria with its two neighbouring solids. In rev-vdW-DF2's tests of this slab with Cl, CO and an adatom, a finer k-mesh than the energies' moved an energy of adsorption by up to 0.004 eV (0.2%), a wider cell (where the site was the same) by 0.009 eV (0.5%), and more held layers by 0.07 eV (4.1%), where the percentages are of those energies' mean size.", "method": "Plane-wave PAW DFT in our DFT code. rev-vdW-DF2 made the structures and vibrations, from starts that learned potentials proposed, and r²SCAN+rVV10, optB88-vdW and RPBE are single points on those structures. optB88-vdW is close kin to rev-vdW-DF2, so their agreement shows little, and RPBE has no dispersion, so it binds large fragments too weakly. A star marks what is adsorbed. Each fragment is alone in its cell on a clean face, where a film that grows is crowded and rough. Energies are electronic, with no zero-point energy unless they say so. The slab is Hf24Si24, with its lowest 20 atoms held, in a cell of 1.07 nm² by 22.5 Å, with a dipole correction. Its k-mesh is 2×2 shifted for structures and 3×3 for energies, which are extrapolated from a Gaussian smearing of 0.2 eV. Each energy had a search for lower electronic states. rev-vdW-DF2's also tested for a magnet, and the other methods have spin only where it found one. Wavenumbers are with the slab held still, so by the reduced mass the stretch of a bond to one of its atoms is too low, by up to about half where that atom is much the lighter. Reactants and products are each at their lowest found, and apart, from runs that aren't among those timed here. Atoms count as bonded within 1.22 times the sum of their covalent radii plus 0.1 Å, and hollows of different stacking aren't told apart.", "search": "The learned potential PET-MAD began 18 scans and 40 guesses with the bonds half made, and refined the lowest, which it also tried at 24 other places. Another learned potential climbed from 32 copies of the lowest tops. DFT tried 3 of the lowest paths, and a lower one may exist. Moves between sites and conformers are taken to be faster than the step. One calculator jumped between all these structures, which is the likely cause of any warning on its trajectory's energy.", "known_errors": ["Against 15 barriers of small molecules on Ru, Rh, Ir and NiAl, derived from measurements (three are those of functionals that match molecular beams, one of them RPBE), the mean absolute error was 0.41 eV (46% of the mean size) in rev-vdW-DF2, 0.50 (55%) in r²SCAN+rVV10, 0.35 (39%) in optB88-vdW and 0.16 (18%) in RPBE. On average rev-vdW-DF2 put the 7 from the gas 0.56 eV (77%) too low, the 5 splittings on the surface 0.29 eV (31%) too low and the 3 recombinations 0.28 eV (22%) too high. In rev-vdW-DF2, 29 differences between them of over 0.2 eV (0.87 on average) were 58% off, and 86% had the right sign. So rev-vdW-DF2 missed our pass mark (0.2 eV and 25%, with differences under 50% off and 85% right in sign). RPBE met it. Trends between faces are barely tested. No measured case had a halogen, a precursor or a large ligand, or was on Mo or a silicide.", "A random 162 steps were searched again on PET-MAD alone, about three times as hard and from another seed. In rev-vdW-DF2 its top was over 0.1 eV lower (about 14% of a typical barrier) in 24, and that much higher in 11. Only 10 of the lower ones were converged saddles that lead to the products, and those were at most 0.5 eV lower.", "As a test of the program alone, VASP made r²SCAN+rVV10 single points on the same structures for 1099 steps of smaller fragments without spin. Its barriers differed from our DFT code's by a mean 0.004 eV (0.6% of their mean size), and by at most 0.03."], "outcome": "The top is a saddle that was converged on DFT's forces, with a negative curvature along its mode. DFT relaxations from its two sides gave the structures before and after it. Those could stop at 0.05 eV/Å, so either may be a shelf and no true minimum.", "top_above_the_reactants_eV": {"rev-vdW-DF2": 0.54, "r²SCAN+rVV10": 0.62, "optB88-vdW": 0.61, "RPBE": 0.49, "range": "0.13 eV, 23% of their mean size (0.08 eV without RPBE)"}, "reaction_energy_eV": {"rev-vdW-DF2": 0.29, "r²SCAN+rVV10": 0.42, "optB88-vdW": 0.31, "RPBE": 0.4, "range": "0.13 eV, 37% of their mean size (0.13 eV without RPBE)", "signs": "agree"}, "rates": {"about": "By transition-state theory, at kT/h over the highest in free energy of the top and the two sides, with no tunnelling, diffusion or count of equivalent paths. Where two fragments meet, a constant is per site, and is to be multiplied by both coverages. The adsorbate's atoms vibrate harmonically on a rigid slab, with imaginary modes and those under 50 cm⁻¹ raised to that, which understates the entropy of what is loosely bound.", "°C": [200, 300, 400], "forward": {"rev-vdW-DF2_zero_point_change_to_the_top_eV": -0.08, "rev-vdW-DF2_prefactor_over_the_top_at_300_°C_per_s": "2.3e+13", "log10_rate_constant_per_s": {"rev-vdW-DF2": [8.4, 9.3, 10.0], "r²SCAN+rVV10": [7.5, 8.6, 9.3], "optB88-vdW": [7.7, 8.7, 9.4], "RPBE": [8.9, 9.7, 10.3], "range": [1.4, 1.1, 1.0], "range_without_RPBE": [0.9, 0.7, 0.7]}}, "backward": {"rev-vdW-DF2_zero_point_change_to_the_top_eV": -0.04, "rev-vdW-DF2_prefactor_over_the_top_at_300_°C_per_s": "2.2e+13", "log10_rate_constant_per_s": {"rev-vdW-DF2": [11.1, 11.5, 11.8], "r²SCAN+rVV10": [11.5, 11.9, 12.2], "optB88-vdW": [10.6, 11.1, 11.5], "RPBE": [12.7, 12.9, 13.0], "range": [2.1, 1.8, 1.5], "range_without_RPBE": [0.9, 0.8, 0.7]}}}, "in_rev-vdW-DF2": {"apart": {"SiHF*": "F to 1 Hf; Si to 2 Hf and 1 Si", "SiF*": "F to 1 Hf; Si to 2 Hf and 1 Si", "H*": "H to 2 Hf"}, "along_the_path": {"before": {"eV_against_the_top_on_the_structures_mesh": -0.45, "parting_Si2–H3_Å": 1.6, "bonded": "Si to 2 Hf and 1 Si; H to 1 Hf"}, "top": {"eV_against_the_top_on_the_structures_mesh": 0.0, "parting_Si2–H3_Å": 2.17, "bonded": "Si to 2 Hf and 1 Si; H to 2 Hf"}, "after": {"eV_against_the_top_on_the_structures_mesh": -0.07, "parting_Si2–H3_Å": 2.75, "bonded": "Si to 2 Hf and 1 Si; H to 2 Hf"}}, "at_the_top": {"bonds_to_the_slab_Å": {"Si2–Si(s)": [2.53], "Si2–Hf(s)": [2.6, 2.69], "H3–Hf(s)": [1.97, 2.34]}, "own_bonds_Å": {"F1–Si2": 1.62}, "bader_charge_e": -0.75, "bader_charges_e": {"F1": -0.86, "Si2": 0.55, "H3": -0.44}, "work_function_eV": {"clean": 4.4, "with_it": 4.82}, "d_band_centre_of_the_bonded_atoms_when_clean_eV": 1.4, "largest_move_of_a_slab_atom_Å": 0.16, "wavenumbers_cm-1": "613i 73 103 182 206 232 589 815 1309", "structure_Å": "F1 0.00 0.00 2.90; Si2 -0.43 -0.50 1.42; H3 -1.48 1.28 0.76; Hf(s) -0.32 1.00 -0.81; Hf(s) -0.93 -2.34 -0.35; Si(s) 1.55 -1.21 0.02; Hf(s) -3.22 2.33 -0.40"}}, "run_times": ["a search for a fragment's poses with the learned potential PET-MAD (51 atoms): 97 s on 16 vCPUs (AMD EPYC).", "a search for a step's saddles with the learned potential PET-MAD (51 atoms): 555 s on 16 vCPUs (Intel Xeon).", "rev-vdW-DF2 search for a saddle and its ends in our DFT code, with the learned potential PET-MAD choosing the steps (51 atoms): 601 s on 16 vCPUs (AMD EPYC).", "rev-vdW-DF2 relaxation of a slab in our DFT code (48 atoms): 69 s on 16 vCPUs (Intel Xeon).", "rev-vdW-DF2 single point on a slab in our DFT code, with a search for lower electronic states, 3 runs (48 to 51 atoms): 25 to 344 s each on 16 vCPUs (Intel Xeon).", "r²SCAN+rVV10 single point on a slab in our DFT code, with a search for lower electronic states, 2 runs (48 to 51 atoms): 90 to 469 s each on 16 vCPUs (AMD EPYC, Intel Xeon).", "optB88-vdW single point on a slab in our DFT code, with a search for lower electronic states, 2 runs (48 to 51 atoms): 50 to 88 s each on 16 vCPUs (AMD EPYC, Intel Xeon).", "RPBE single point on a slab in our DFT code, with a search for lower electronic states, 2 runs (48 to 51 atoms): 24 to 40 s each on 16 vCPUs (AMD EPYC).", "searches for saddles and their ends with a learned potential, and not DFT (51 atoms): 23 s on one shared H100.", "rev-vdW-DF2 force constants of an adsorbate by finite differences in our DFT code (51 atoms): 210 s on 16 vCPUs (AMD EPYC)."]}